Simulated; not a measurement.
{"formula": "MgSeO4", "space_group": "Cmcm", "property": "point defect", "of": {"defect": "Zn on Mg's site"}, "method": {"name": "HSE06 supercell at one k-point, with the atoms held where r²SCAN left them after a search in PBEsol, and corrected for its size", "program": "VASP 6.6.1, with our DFT code for the band gap and the permittivities, and pydefect 0.10.1 for the correction", "known_error": "This sort of defect wasn't checked systematically, but donors' levels deeper than 0.1 eV were 0.3 eV from measured ones on average, and anion vacancies' 0.5 eV."}, "notes": ["Charges from +2 to −2 were calculated, in a supercell of 96 atoms whose images lie 10.9 Å apart. There, at one mean-value k-point, away from Γ, VASP relaxed 17 defect structures with PBEsol, and then, with r²SCAN, the best at each charge that the defect held. A relaxation stops, often at its first step in the second functional, once it is predicted to gain under 4 meV more in the first or 8 meV in the second, and that gain is counted. One that runs out of steps may have up to 50 meV left. The size correction (after Kumagai and Oba) uses a static permittivity of 5.5 to 9.4 by axis.", "An electron that might trap itself beside it wasn't sought.", "The remaining notes are on the crystal's structure and ground state.", "The gap in r²SCAN is typically 20 to 30% too narrow, by our tests."], "caution": "Some of these results are doubtful; see the notes after them.", "values": {"stable_charges": null, "transition_levels": null}, "structure": {"cell": {"a": 5.441, "b": 8.197, "c": 6.504}, "sites": [["Mg", "4a", 0, 0, 0], ["Se", "4c", 0, 0.3517, 0.25], ["O", "8f", 0, 0.2444, 0.0406], ["O", "8g", 0.2472, 0.4717, 0.25]], "relaxed_in": "r²SCAN", "starting_structure": "a calculated one from the Materials Project"}, "ground_state": {"method": "r²SCAN", "program": "our DFT code", "energy_above_hull_meV_per_atom": 0, "magnetic_order": "none"}, "notes_on_the_results": {"notes": ["VASP then ran HSE06 on two of the defect's structures and on the perfect cell, with the atoms held. Those are the states that were stable in r²SCAN or might become so, and the hybrid hasn't tested any other charge. The valence-band top is the perfect cell's highest level, moved by r²SCAN's step from its k-point to the true top, and the gap of 5.3 eV is HSE06's by our DFT code.", "Its levels in HSE06 aren't settled, since the study in r²SCAN, with self-interaction taken out, traps a hole on it, and the hybrid binds it less than that study does, and by under 0.6 eV if at all, on a structure from that study.", "Counting from the valence-band top, the study from r²SCAN's energies, in the same gap, has (+1/0) at 0.73 eV. That study's energy at a charge of +1 isn't plain r²SCAN's, whose self-interaction tends to spread a carrier. The trapped hole's energy is taken from its orbital, as calculated in the same structure without that carrier. Not all of that study's levels are settled.", "These further numbers aren't settled. By HSE06's own states, at +1 and 0, (+1/0) lies 0.08 eV above the valence-band top."]}, "run_times": {"this_property": ["Our DFT code, r²SCAN single point (12 atoms, 60 k-points): 7 s on 4 vCPUs (AMD EPYC).", "Our DFT code, HSE06 single point with band energies (12 atoms, 45 k-points, bands at 2 k-points): 25 s on 16 vCPUs (AMD EPYC).", "Our DFT code, r²SCAN single point with band energies (12 atoms, 180 k-points, bands at 4 k-points): 11 s on 4 vCPUs (AMD EPYC).", "Our DFT code, r²SCAN DFPT Γ-point phonons, permittivity and Born charges with their ground state (12 atoms, 60 k-points, further k-points of its own for the field's response): 22 s on 16 vCPUs (AMD EPYC).", "pydefect, finite-size charge corrections, 20 runs: 2 to 6 s each on 4 vCPUs (AMD EPYC), summing to 66 s.", "Its runs, timed or not, include those on the perfect crystal, and the semilocal search for the defect's structures."]}}